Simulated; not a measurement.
{"material": "amorphous Si₄₇C₃₀N₁₇H₆ at 2.497 g/cm³", "nominal_atomic_percent": {"C": 30.0, "H": 6.0, "N": 17.0, "Si": 47.0}, "how_its_cells_were_made": "Learned potentials (NEPs) cooled 6 melts of about 105 atoms (starting temperature 3600 to 4000 K) at 8.8 to 540 K/ps, at the stated density. Of several coolings of each, the amorphous one of lowest energy was annealed by the learned potential PET-MAD. The amorphous ones were 5 from the NEP fitted to PBEsol. VASP, in r²SCAN+rVV10 without spin, then relaxed each glass's atoms at 0 K. Springs hindered gas molecules from forming while it was hot. The density is an input. So fast a quench leaves far more dangling bonds than a real film has, and the composition may really crystallise or unmix.", "remarks": ["Some of these results are doubtful; see the notes after them."], "cell": "Number 1 of 5. One cell's values scatter about the glass's.", "atoms_in_the_cell": {"C": 31, "H": 6, "N": 18, "Si": 49}, "structure": {"method": "A learned potential's quench, last relaxed in r²SCAN+rVV10 by our DFT code.", "cubic_cell_side_angstrom": 11.01, "positions_angstrom": {"C": [[9.13, 1.52, 6.91], [0.14, 8.39, 10.22], [3.9, 7.21, 6.16], [2.49, 10.15, 0.67], [3.83, 8.24, 2.9], [5.48, 0.89, 5.17], [8.29, 10.1, 5.5], [8.2, 2.01, 5.91], [6.07, 8.56, 4.14], [1.32, 5.9, 9.91], [0.6, 10.82, 6.08], [5.37, 3.09, 3.01], [1.26, 8.03, 4.62], [9.29, 9.98, 8.17], [4.74, 1.64, 0.04], [2.96, 4.39, 7.62], [4.92, 9.67, 7.02], [4.79, 0.34, 2.46], [1.97, 2.71, 9.64], [9.4, 6.35, 0.81], [3.21, 10.06, 4.8], [5.34, 8.05, 9.04], [3.41, 4.41, 0.82], [1.42, 6.88, 1.66], [7.11, 7.52, 6.79], [2.83, 0.96, 7.1], [8.01, 9.79, 2.39], [2.26, 8.89, 8.46], [1.57, 5.35, 5.13], [6.39, 7.39, 1.08], [9.63, 1.89, 9.69]], "H": [[9.71, 10.6, 10.79], [0.99, 1.04, 2.42], [9.03, 3.64, 0.74], [3.07, 1.86, 4.23], [0.65, 10.39, 3.38], [9.14, 5.87, 6.41]], "N": [[0.97, 0.01, 9.2], [3.5, 7.48, 0.2], [6.77, 0.48, 9.02], [5.48, 9.7, 0.33], [5.18, 5.66, 3.2], [4.59, 4.28, 5.67], [5.94, 5.11, 8.1], [0.26, 3.74, 7.64], [9.07, 5.97, 1.98], [4.86, 2.6, 8.32], [8.15, 8.65, 10.6], [8.66, 7.27, 4.29], [7.53, 1.53, 1.25], [7.63, 6.1, 9.51], [0.2, 7.01, 7.4], [8.46, 3.99, 7.75], [7.16, 4.93, 5.21], [7.06, 3.14, 10.02]], "Si": [[6.14, 9.85, 8.41], [7.32, 4.49, 8.94], [0.17, 6.83, 0.23], [9.79, 10.79, 6.5], [7.89, 9.21, 7.17], [4.29, 10.89, 0.73], [5.47, 7.33, 2.76], [7.1, 9.15, 0.92], [3.24, 5.35, 6.01], [3.08, 2.66, 0.2], [4.54, 1.62, 3.81], [1.53, 4.36, 8.8], [1.66, 10.57, 7.68], [3.12, 2.45, 8.16], [4.53, 4.46, 2.16], [0.6, 3.81, 5.84], [5.58, 8.19, 5.91], [4.19, 0.01, 6.09], [2.58, 5.98, 0.33], [0.53, 1.44, 10.07], [4.78, 4.1, 7.44], [1.32, 9.9, 4.61], [3.89, 8.36, 7.81], [9.69, 6.0, 3.56], [9.6, 9.37, 9.95], [8.52, 0.65, 8.62], [1.63, 0.89, 1.09], [0.93, 6.54, 3.46], [3.13, 8.17, 4.7], [5.85, 1.93, 9.56], [5.73, 4.48, 4.38], [7.86, 6.95, 10.96], [8.23, 3.82, 6.01], [2.67, 8.32, 1.5], [5.08, 8.04, 10.86], [7.93, 8.9, 4.03], [1.52, 1.51, 5.92], [8.01, 6.43, 5.65], [6.46, 6.75, 8.36], [0.97, 7.47, 8.8], [9.86, 3.7, 4.33], [9.77, 2.92, 8.07], [5.81, 1.77, 1.62], [7.29, 0.69, 4.96], [8.38, 2.54, 0.01], [7.96, 0.51, 2.63], [4.65, 9.84, 3.55], [1.59, 9.64, 10.08], [0.9, 6.88, 5.96]]}}, "density": {"method": "It's an input.", "g_per_cm3": 2.5}, "pressure": {"method": "The static pressure at that density, in r²SCAN+rVV10 by our DFT code.", "known_error": "It was within 1.5 GPa of VASP's in 19 films. It depends on the quench, and isn't a prediction of a deposited film's stress.", "gpa": -4.1}, "thermal_conductivity": {"method": "Calculated by the harmonic theory of Allen and Feldman, in r²SCAN+rVV10 without spin, by our plane-wave PAW DFT code. That relaxed the cell's atoms again at its volume, to 0.003 eV/Å, and found its force constants by perturbation theory, at 500 eV and the k-point (¼, ¼, ¼). They were interpolated to 4×4×4 wavevectors, with the long-ranged forces of the Born charges. A mode's diffusivity sums its couplings to the others by the heat flux, and we gave that sum's delta function a Gaussian's standard deviation of 1.7 meV, which is four spacings of the lower half of the modes. The modes have Bose–Einstein statistics, and the structure is frozen at every temperature. Anharmonicity, the long free paths of sound waves, any electrons' heat and a film's interfaces are left out.", "known_error": "It failed its check, and can read far too low. For 17 films of silicon nitride, silicon and carbon at room temperature, it gave a median 0.7 of the measured value, and 0.4 to 1.0 for eight in ten. It told them apart no better than one constant does. Hydrogenated silicon came out at a third of the measured value, and a bulk diamond-like carbon at under a tenth. Three carbon films read 0.8 to 1.5 at room temperature, and 0.4 to 0.9 at 100 K.", "cautions": ["Some of these results are doubtful; see the notes after them."], "at_300_k_w_per_m_k": 1.05, "along_x_y_and_z_at_300_k_w_per_m_k": [0.936, 1.16, 1.06], "by_temperature_w_per_m_k": {"100 K": 0.43, "150 K": 0.668, "200 K": 0.84, "250 K": 0.963, "300 K": 1.05, "400 K": 1.16, "500 K": 1.23, "600 K": 1.27}, "notes_on_the_results": {"cautions": ["In this cell, halving or doubling the Gaussian changes the value at 100 K by 18%."]}}, "dielectric_response": {"method": "Perturbation theory in r²SCAN+rVV10 by our DFT code, on a shifted 2×2×2 mesh, with the ions' part from the harmonic modes at Γ. One soft mode can dominate that part in a cell.", "known_error": "These weren't checked against measurements, and defect levels in a quenched cell's gap can inflate them. In 16 cells the electronic constant was a median 7% above that of a method in VASP, and the static one 11%.", "electronic_dielectric_constant": 6.46, "static_dielectric_constant": 10.4, "mean_born_charges_e": {"C": -2.4, "H": -0.61, "N": -2.71, "Si": 2.59}}, "notes_on_the_results": {"remarks": ["1 of the 6 melts ended with crystallites or stacked layers, and is left out."]}, "run_times": ["r²SCAN+rVV10 relaxation, perturbation theory with a field and Allen–Feldman sums in our DFT code (104 atoms): 681 s on 16 vCPUs (AMD EPYC)."]}